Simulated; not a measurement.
{"formula": "V5MoMn4", "space_group": "P4/mmm", "property": "relaxed structure and formation energy", "method": {"name": "r²SCAN", "program": "dft", "known_error": "On magnetic metals in our tests, it missed measured formation enthalpies by 0.08 eV per atom and volumes by 2% on average. Its competing phases and elements may have used any of our builds. Put on one zero, their energies agreed within 0.13 meV per atom in nine of ten, but about one magnetic run in fifty ended in another state."}, "notes": ["A learned potential took the relaxation's first steps, and DFT finished it. No distortion of lower symmetry was looked for, except any that an order of spins or orbitals brings, so the crystal may be unstable against one.", "The hull is built from a list of measured and predicted phases of these elements, in the same method. Most of those were relaxed by a learned potential and then loosely by DFT, which in a few left the potential's cell as it was.", "In our tests the cohesive energies of 22 transition metals missed by 0.4 eV per atom on average, and a compound carries its elements' errors in proportion.", "The states at the Fermi level are averaged over about 0.1 eV.", "A label such as V1 counts that element's sites, in the structure's order.", "The formation energy is relative to bcc V, bcc Mo and antiferromagnetic δ-Mn (lower in r²SCAN than its usual form).", "Our list of phases has no other structure of this formula, so none was compared.", "r²SCAN can give a metal moments that are too large, or that the real one lacks, and can choose the wrong order.", "r²SCAN's large moments on V made several metals' volumes over 5% too large in our tests."], "values": {"formation_energy_eV_per_atom": -0.189, "energy_above_hull_meV_per_atom": 16, "cohesive_energy_eV_per_atom": 4.38, "band_gap_eV": 0.0, "states_at_fermi_level_per_eV_per_atom": 0.43, "unenhanced_sommerfeld_coefficient_mJ_per_K2_per_mol_of_atoms": 1.02, "density_g_per_cm3": 7.03, "volume_Å3_per_atom": 13.47, "magnetic_order": "antiferromagnetic", "kind_of_order_is_decided_in_this_method": true, "net_moment_μB_per_formula_unit": 0.0, "dimensions_of_bonding": 3, "is_polar": false, "nearest_neighbours_Å": {"V–Mn": 2.57, "V–Mo": 2.61}, "neighbours": {"V1": "8 Mn at 2.59 Å and 6 V (2 at 2.97 and 4 at 3.00 Å)", "V2": "8 Mn (4 at 2.57 and 4 at 2.60 Å) and 6 V (2 at 2.97 and 4 at 3.00 Å)", "V3": "4 Mo at 2.61 Å, 4 Mn at 2.62 Å and 6 V (1 at 2.97, 4 at 3.00 and 1 at 3.04 Å)", "Mo": "8 V at 2.61 Å, 4 Mo at 3.00 Å and 2 Mn at 3.05 Å", "Mn1": "8 V (4 at 2.59 and 4 at 2.60 Å) and 6 Mn (1 at 2.94, 1 at 2.95 and 4 at 3.00 Å)", "Mn2": "8 V (4 at 2.57 and 4 at 2.62 Å), 5 Mn (1 at 2.94 and 4 at 3.00 Å) and 1 Mo at 3.05 Å"}, "lowest_mixture_of_other_formulas": [{"formula": "VMn", "space_group": "Pm-3m", "share_of_atoms": 0.8, "formation_energy_eV_per_atom": -0.224, "structure_is_from": "the Materials Project"}, {"formula": "VMo", "space_group": "Pm-3m", "share_of_atoms": 0.2, "formation_energy_eV_per_atom": -0.13, "structure_is_from": "OQMD"}], "energy_above_that_mixture_meV_per_atom": 16}, "structure": {"cell": {"a": 3.004, "c": 14.924}, "sites": [["V", "1a", 0, 0, 0], ["V", "2g", 0, 0, 0.199], ["V", "2g", 0, 0, 0.398], ["Mo", "1d", 0.5, 0.5, 0.5], ["Mn", "2h", 0.5, 0.5, 0.0989], ["Mn", "2h", 0.5, 0.5, 0.2956]], "relaxed_in": "r²SCAN", "before_relaxation": {"source": "a calculated one from the Alexandria database", "space_group": "P4/mmm", "cell": {"a": 2.912, "c": 14.687}, "sites": [["V", "1a", 0, 0, 0], ["V", "2g", 0, 0, 0.1943], ["V", "2g", 0, 0, 0.3894], ["Mo", "1d", 0.5, 0.5, 0.5], ["Mn", "2h", 0.5, 0.5, 0.0974], ["Mn", "2h", 0.5, 0.5, 0.2923]]}}, "run_times": {"relaxation_and_ground_state": ["The learned potential PET-OMat, first guess at the structure, which DFT may not use (10 atoms): 9 s on 4 vCPUs (AMD EPYC).", "r²SCAN single point, 3 runs (spin-polarised): from 32 s (10 atoms, 72 k-points) to 4.2 min (20 atoms, 128 k-points, light settings) on 4 vCPUs (AMD EPYC), summing to 5.9 min.", "r²SCAN single point (20 atoms, 128 k-points, spin-polarised, light settings): 6.6 min on 16 vCPUs (AMD EPYC).", "r²SCAN relaxation, 4 runs (spin-polarised): from 21 s (10 atoms, 324 k-points, 7 steps) to 42 s (20 atoms, 338 k-points, 4 steps) on 16 vCPUs (AMD EPYC), summing to 1.8 min.", "r²SCAN relaxation (10 atoms, 288 k-points, 7 steps): 21 s on 4 vCPUs (AMD EPYC).", "r²SCAN single point, 79 runs: from 10 s (10 atoms, 256 k-points, light settings) to 38 s (20 atoms, 128 k-points, spin-polarised, light settings) on 4 vCPUs (AMD EPYC), summing to 32 min.", "r²SCAN single point, 3 runs (20 atoms, spin-polarised): from 12 s (128 k-points, light settings) to 28 s (338 k-points) on 16 vCPUs (AMD EPYC), summing to 59 s.", "r²SCAN single point with band energies (20 atoms, 338 k-points, bands at 126 k-points, spin-polarised): 50 s on 16 vCPUs (AMD EPYC).", "Together these used 5.3 vCPU-hours."]}}